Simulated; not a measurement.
{"formula": "WCr2Pt8", "space_group": "Immm", "property": "orbital make-up of the electronic states", "method": {"name": "r²SCAN, with Löwdin's projections of the states", "program": "our DFT code", "known_error": "In our tests on 61 crystals, our DFT code and VASP agreed within 0.05 eV on a centre and 1 point on a share nine times in ten, but another choice of orbitals often changes a share by 10 to 60% of itself, and typically moves a centre by 0.1 eV, or by 0.3 for an early metal's d and 0.7 for a metal's p."}, "notes": ["Our DFT code projects the states on free atoms' orbitals, made orthogonal by Löwdin's method, and our own script averages over energy, so counts and shares are approximate.", "A shell's centre is the mean energy of the middle 80% of its filled states, over all its element's atoms, and its marks are the means around their 10% and 90% points. Its count includes its share of the bonds, so a formally empty shell has one too.", "Energies are from the Fermi level, and states are counted down to −12 eV, or −17 for W 5d and Cr 3d. A shell may have gaps between its marks, so its centre is a mean and needn't be a level. Weight in a distant band can pull a mark far out, and the centre too.", "Densities of states are of both spins, and are converged to about 5%, except beside narrow peaks and in dips. Those at the Fermi level are averaged over about 0.1 eV, so beside a steep edge they take in its tail.", "The rest of the states lies in shells that aren't named, such as most elements' outer s, or in no orbital, as between the atoms. Most metals' empty p shells aren't projected on, so their neighbours' counts and shares take in part of that weight.", "These states are calculated without spin–orbit coupling, which would split Pt 5d and W 5d.", "The remaining notes are on the crystal's structure and ground state.", "r²SCAN puts the magnetic metals Cr, Fe and Co too low in energy beside many of their compounds, so one that has been made can seem unstable, most of all where that element is among its competing phases.", "r²SCAN can give a metal moments that are too large, or that the real one lacks, and can choose the wrong order."], "structure": {"cell": {"a": 3.864, "b": 7.713, "c": 11.591}, "sites": [["W", "2a", 0, 0, 0], ["Cr", "4i", 0, 0, 0.34], ["Pt", "4h", 0, 0.2403, 0.5], ["Pt", "4j", 0.5, 0, 0.1637], ["Pt", "8l", 0, 0.2554, 0.1641]], "relaxed_in": "r²SCAN", "starting_structure": "a calculated one from the Alexandria database"}, "values": {"filled_shells": {"W 5d": {"electrons_per_atom": 4.8, "centre_eV": -3.85, "lower_mark_eV": -6.7, "upper_mark_eV": -0.8}, "Cr 3d": {"electrons_per_atom": 4.8, "centre_eV": -1.95, "lower_mark_eV": -4.8, "upper_mark_eV": -0.6}, "Pt 5d": {"electrons_per_atom": 8.9, "centre_eV": -3.69, "lower_mark_eV": -6.2, "upper_mark_eV": -1.2}}, "states_at_the_fermi_level_per_eV_per_atom": 0.54, "mean_states_per_eV_per_atom_in_ranges_from_the_fermi_level": {"−1.5 to 0 eV": 1.04, "−0.3 to 0 eV": 0.5, "0 to 0.3 eV": 0.49, "0 to 1.5 eV": 0.62}, "shares_at_the_fermi_level_percent": {"Pt 5d": 56, "Cr 3d": 21, "W 5d": 10, "the rest": 13}, "states_at_the_fermi_level_per_eV_per_atom_of_its_element": {"W 5d": 0.58, "Cr 3d": 0.63, "Pt 5d": 0.42}}, "ground_state": {"method": "r²SCAN", "program": "our DFT code", "energy_above_hull_meV_per_atom": 74, "magnetic_order": "antiferromagnetic"}, "notes_on_the_results": {"notes": ["Within 1.5 eV of the Fermi level the density of states, per eV and atom and averaged over about 0.1 eV, is highest (1.53) at −0.90 eV. Within 1.5 eV of the Fermi level it is lowest (0.47) at +0.20 eV."]}, "run_times": {"this_property": ["Our DFT code, r²SCAN single point with density of states (22 atoms, 135 k-points, 918-point k-mesh for the density of states, spin-polarised): 2.1 min on 16 vCPUs (Intel Xeon)."]}}